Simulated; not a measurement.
{"formula": "CaAgGa4", "space_group": "Cmcm", "property": "optical response and colour of a metal", "method": {"name": "r²SCAN", "program": "dft", "known_error": "In our tests on 21 metals, its reflectance near 633 nm missed the measured one by 4 percentage points in the median, but by 19 to 28 in copper, TiN and AuAl₂, and in an earlier test by 38 in VN."}, "notes": ["The spectrum is that of independent particles, without local fields or spin–orbit coupling. The free electrons' damping isn't calculated, but taken as 0.1 eV. The transitions between bands are smeared by 0.1 eV, and their lifetimes, which would smooth peaks and dips, are left out.", "A reflectance is a flat surface's at normal incidence, and the colour is that of its mirror reflection in daylight. They and ε are means over polarisations. The film is free-standing and has that mean ε, and the sunlight is AM1.5G. The sphere is far smaller than the wavelength, and a value for a range is a mean over photon energy.", "The lowest plasmon is taken as the first energy at which ε₁ rises through zero with an ε₂ under 2, or under 5 if that zero is sharp. The strongest peak of energy loss can lie far higher. Over 8 eV ε₁ often grazes zero, so the plasmon can be many eV wide, and another zero could have counted. Its energy hasn't been tested against measurement."], "values": {"unscreened_plasma_energy_of_free_electrons_eV": 4.67, "least_unscreened_plasma_energy_over_polarisations_eV": 3.95, "polarisation_of_plasmon_and_onset": "along a", "lowest_plasmon_eV": 12.91, "interband_onset_eV": null, "reflectance_percent": {"450 nm": 70, "550 nm": 73, "633 nm": 72, "650 nm": 73}, "permittivity_at_633_nm": {"ε1": -18, "ε2": 28}, "interband_ε2": {"0.5 eV": 89, "0.75 eV": 96, "1 eV": 82, "1.25 eV": 58, "1.5 eV": 40, "2 eV": 27, "3 eV": 12, "5 eV": 4.0}, "plasmonic_quality_−ε1/ε2_at_633_nm": 0.64, "colour_CIELAB": {"L*": 88, "a*": -1, "b*": 2, "C*": 2}, "sunlight_absorbed_by_an_opaque_piece_percent": 26, "daylight_through_a_10_nm_film_percent": 15, "width_of_hyperbolic_range_eV": 0.0, "absorption_of_a_small_sphere_in_water_um2_per_um3": {"400 to 700 nm": 11, "700 to 1350 nm": 2.5}, "mean_interband_ε2_from_800_to_2500_nm": 74}, "structure": {"cell": {"a": 4.318, "b": 15.763, "c": 6.824}, "sites": [["Ca", "4c", 0, 0.3758, 0.25], ["Ag", "4c", 0, 0.727, 0.25], ["Ga", "4a", 0, 0, 0], ["Ga", "4c", 0, 0.5614, 0.25], ["Ga", "8f", 0, 0.1679, 0.0556]], "relaxed_in": "r²SCAN", "starting_structure": "a calculated one from the Alexandria database"}, "ground_state": {"method": "r²SCAN", "program": "dft", "energy_above_hull_meV_per_atom": 90, "magnetic_order": "none"}, "notes_on_the_results": {"notes": ["The free electrons' plasma energy is 4.67 eV (5.6 along a, 4.3 along b and 4.0 along c). The plasmon is given for light polarised along a, where the crystal conducts best. With the transitions between bands, the lowest plasmon lies at 12.91 eV, where that polarisation's ε₁ rises through zero and ε₂, with the free electrons' part, is 0.36.", "Up to 8 eV, the mean ε₂ of the transitions between bands has a local peak of 96 at 0.7 eV. For light polarised along a, the ε₂ of the transitions between bands is already over 1 at 0.3 eV, the lowest energy that is looked at, so no onset is given. A clear window, in which it stays under 1 just above the plasmon, is looked for only where the plasmon lies under 5 eV.", "At 633 nm, depending on the polarisation, it reflects 75% along a, 74% along b and 68% along c, a contrast of 8 points by the unrounded values.", "The absorption of a small sphere of it in water has no strong, clear peak between 0.5 and 5 eV, but rises to 115 μm² per μm³ by 5 eV. The sphere's plasmon needs ε₁ near −3.5 and a small ε₂.", "From 0.44 eV to 0.89 eV, ε₁ is negative for one polarisation and positive for another. But to count as hyperbolic it has to be larger in size than ε₂ in both, and no such range is 0.05 eV wide. Within that stretch it comes nearest at 0.60 eV, where ε is −29 + 122i along a, 17 + 99i along b and 20 + 91i along c."]}, "run_times": {"this_property": ["r²SCAN single point with independent-particle optics (12 atoms, 320 k-points, 80-point k-mesh for the optics, 160 bands, k·p interpolation between the k-points): 3.2 min on 4 vCPUs (Intel Xeon)."]}}